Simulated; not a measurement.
{"formula": "LaCu3Fe4O12", "space_group": "Im-3", "property": "dielectric response", "method": {"name": "r²SCAN+U (U = 2.5 eV on Fe) finite displacements for the vibrations and the Born charges, by forces and Berry phases, and HSE06 perturbation theory for the electronic permittivity, at 0 K, in its magnetic order", "program": "dft", "known_error": "In our tests of this method on magnetic insulators in which HSE06 gave a value, most of them with a U, the electronic permittivity was typically 5% from the measured one (12 crystals, whose mean errors reached 10%), and the static one typically 7% (15, many measured at room temperature, whose mean errors reached 21%)."}, "notes": ["Perturbation theory here doesn't take r²SCAN with spin, so the electronic permittivity is HSE06's, on the same structure.", "The indices and the reflectance, at normal incidence, hold well below the gap and above the vibrations, and the polarisability is by Clausius and Mossotti's relation.", "Tensors have x along a and y in the plane of a and b, and a Born tensor is that of the atom at its site's listed position, with a row for each direction of the field.", "The listed frequencies are harmonic, at Γ and transverse, with each degenerate set given once. Stability away from Γ wasn't calculated.", "The remaining notes are on the crystal's structure and ground state.", "The measured crystal that matches it was made under high pressure, and may be only metastable at normal pressure.", "In our tests on oxides, the gap in r²SCAN with a U missed measured ones by 0.5 eV on average, and was about as often too wide as too narrow.", "r²SCAN+U can choose the wrong magnetic order, or give one to a crystal that really has none."], "caution": "Some of these results are doubtful; see the notes after them.", "values": {"static_permittivity": 20.5, "electronic_permittivity": 7.54, "ionic_permittivity": 13.0, "refractive_index": 2.75, "principal_refractive_indices": [2.745, 2.745, 2.745], "birefringence": 0.0, "reflectance_below_the_gap": 0.217, "electronic_polarisability_Å3_per_formula_unit": 33.5, "static_permittivity_tensor": [[20.5, 0, 0], [0, 20.5, 0], [0, 0, 20.5]], "electronic_permittivity_tensor": [[7.54, 0, 0], [0, 7.54, 0], [0, 0, 7.54]], "born_charges_e": [{"site": "La", "mean": 4.4}, {"site": "Cu", "mean": 2.04, "tensor": [[3.27, 0, 0], [0, 1.27, 0], [0, 0, 1.58]]}, {"site": "Fe", "mean": 4.52, "tensor": [[4.52, -0.8, 0.29], [0.29, 4.52, -0.8], [-0.8, 0.29, 4.52]]}, {"site": "O", "mean": -2.38, "tensor": [[-3.05, 0, 0], [0, -1.73, 0.65], [0, 0.78, -2.37]]}], "infrared_active_frequencies_cm-1": [120, 152, 181, 230, 287, 309, 345, 409, 473, 576, 589], "permittivity_that_each_adds": [1.17, 0.36, 0.11, 1.97, 4.18, 0.11, 0.01, 0.79, 4.13, 0.04, 0.1], "other_optical_frequencies_cm-1": [159, 215, 258, 364, 413, 454, 468, 473, 489, 555, 575, 587], "highest_polar_longitudinal_frequency_cm-1": 642}, "structure": {"cell": {"a": 7.425}, "sites": [["La", "2a", 0, 0, 0], ["Cu", "6b", 0, 0.5, 0.5], ["Fe", "8c", 0.25, 0.25, 0.25], ["O", "24g", 0, 0.1673, 0.313]], "relaxed_in": "r²SCAN+U (U = 2.5 eV on Fe)", "starting_structure": "a measured one from the Crystallography Open Database"}, "ground_state": {"method": "r²SCAN+U", "program": "dft", "energy_above_hull_meV_per_atom": 0, "magnetic_order": "antiferromagnetic"}, "notes_on_the_results": {"notes": ["Of the 13.0 that the ions add to the mean permittivity, 4.18 comes from the vibration at 287 cm⁻¹ (kinetic energy 52% Fe and 37% O), 4.13 from that at 473 cm⁻¹ (85% O and 11% Cu) and 1.97 from that at 230 cm⁻¹ (59% Fe and 34% Cu). The lowest vibration that adds 0.1 or more is at 120 cm⁻¹ (61% La, 22% Fe and 12% Cu), and adds 1.17. The polar vibrations' mean frequency, weighted by what each adds and taken over inverse squares, is 247 cm⁻¹.", "The lowest optical vibration's kinetic energy is 61% La, 22% Fe and 12% Cu, and the highest one's 85% O and 14% Cu.", "Where the gap without exact exchange is narrow or closed, as it is here, HSE06's electronic permittivity can be far off.", "Whether it has a gap depends on its magnetic state, since it is a metal in at least one other that was tried.", "The structure's symmetry forbids piezoelectricity.", "For comparison, the crystal was relaxed again and calculated wholly in PBEsol, with a U of 3.5 eV on Fe. Its volume there is 0.9% smaller. That gives a mean electronic permittivity of 14.13 and a static one of 29.1, with the lowest vibration at 118 cm⁻¹. That relaxation, and any run in PBEsol with phonons or Berry phases, count in this record's times, but not in its values."]}, "run_times": {"this_property": ["r²SCAN+U finite-difference Γ-point phonons with their ground state (40 atoms, 54 k-points, spin-polarised): 20 min on 16 vCPUs (AMD EPYC).", "r²SCAN+U single point with Berry-phase polarisation, 9 runs (40 atoms, 5×5×5 k-mesh, spin-polarised): 2.7 to 9.8 min each on 16 vCPUs (AMD EPYC), summing to 67 min.", "HSE06 single point (40 atoms, 3×3×3 k-mesh, spin-polarised): 71 s on 16 vCPUs (AMD EPYC).", "HSE06 DFPT permittivity and Born charges with their ground state (40 atoms, 3×3×3 k-mesh, spin-polarised): 28 min on 32 vCPUs (AMD EPYC).", "PBEsol+U single point (40 atoms, 3×3×3 k-mesh, spin-polarised): 16 s on 4 vCPUs (AMD EPYC).", "PBEsol+U single point, 2 runs (40 atoms, spin-polarised): 14 s (5×5×5 k-mesh) and 18 s (128 k-points) on 16 vCPUs (AMD EPYC).", "PBEsol+U relaxation (40 atoms, 54 k-points, spin-polarised, 5 steps): 21 s on 16 vCPUs (Intel Xeon).", "PBEsol+U single point with band energies, 2 runs (40 atoms, 5×5×5 k-mesh, spin-polarised): 18 s (bands at 12 k-points) and 25 s (bands at 32 k-points) on 16 vCPUs.", "PBEsol+U DFPT Γ-point phonons, permittivity and Born charges with their ground state (40 atoms, 5×5×5 k-mesh, 8×8×8 k-mesh for the field's response in a reduced basis, spin-polarised): 80 min on 32 vCPUs (Intel Xeon).", "Together these used 82 vCPU-hours."]}}